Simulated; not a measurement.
{"formula": "LiAg2MnCl6", "space_group": "P1", "property": "effective masses", "method": {"name": "r²SCAN+U without spin–orbit coupling or phonons, as the bare bands' conductivity masses, averaged over each edge's carriers at 300 K", "program": "Our DFT code and BoltzTraP2 26.3.1"}, "notes": ["A carrier's mass is the harmonic mean over directions.", "The distance to the next band is the least at one k-point, among the states within 0.1 eV of the edge.", "A density-of-states mass is that of one band with both spins which would hold as many carriers.", "The moments are held in their order, which a real crystal may have lost at 300 K. Another order, even of nearly the same energy, can halve or double a heavy mass.", "These masses can depend strongly on the U, and with the same U two codes differed by a quarter in one of our tests. Real carriers in such a crystal may hop as small polarons, which are left out.", "Coordinates of k are in the reciprocal axes of the conventional cell.", "The remaining notes are on the crystal's structure and ground state.", "r²SCAN+U can choose the wrong magnetic order, or give one to a crystal that really has none."], "caution": "Some of these results are doubtful; see the notes after them.", "structure": {"cell": {"a": 6.52, "b": 6.53, "c": 6.607, "alpha": 68.64, "beta": 63.42, "gamma": 75.32}, "sites": [["Li", "1a", 0, 0, 0], ["Ag", "1a", 0.3252, 0.3533, 0.1768], ["Ag", "1a", 0.971, 0.6624, 0.7242], ["Mn", "1a", 0.6466, 0.3431, 0.5407], ["Cl", "1a", 0.3455, 0.129, 0.929], ["Cl", "1a", 0.342, 0.5889, 0.3918], ["Cl", "1a", 0.5983, 0.6161, 0.7336], ["Cl", "1a", 0.6588, 0.1296, 0.2846], ["Cl", "1a", 0.9773, 0.104, 0.6233], ["Cl", "1a", 0.965, 0.5949, 0.138]], "relaxed_in": "r²SCAN+U (U = 1.7 eV on Mn)", "starting_structure": "a calculated one from the Alexandria database"}, "values": {"electron_mass_mₑ": 4.0, "electron_masses_by_direction_mₑ": {"at 4° from [101]": 1.9, "at 18° from [1−1−1]": 5.8, "at 18° from [11−1]": 18}, "electron_density_of_states_mass_mₑ": 6.0, "effective_density_of_conduction_states_at_300_K_per_cm3": 3.7e+20, "conduction_bottom_at": "near k = (0.24, 0.37, 0.4)", "distance_to_the_next_conduction_band_of_its_spin_eV": 3.83, "distance_to_the_conduction_bottom_of_the_other_spin_eV": 3.56, "hole_mass_mₑ": 4.4, "hole_masses_by_direction_mₑ": {"at 8° from [1−10]": 1.9, "at 8° from [110]": 10, "at 3° from the normal to the ab plane": 18}, "hole_density_of_states_mass_mₑ": 6.1, "effective_density_of_valence_states_at_300_K_per_cm3": 3.8e+20, "valence_top_at": "zone-boundary point k = (0.5, 0, 0)", "distance_to_the_next_valence_band_of_its_spin_eV": 0.03, "distance_to_the_valence_top_of_the_other_spin_eV": 0.11}, "ground_state": {"method": "r²SCAN+U", "program": "our DFT code", "energy_above_hull_meV_per_atom": 42, "magnetic_order": "ferrimagnetic"}, "repeats": [{"of": "a calculation of effective masses", "report": ["Carrier masses, on the structure that our DFT code relaxed, by BoltzTraP2 on VASP's bands in r²SCAN+U without spin–orbit coupling, whose gap is 0.24 eV. They are averaged over the carriers in all of a band edge's valleys at 300 K, with one relaxation time. Below, k is in the reciprocal axes of the conventional cell.", "Electrons, whose edge lies at the zone-boundary point k = (0.5, 0, 0): 1.79 mₑ at 5° from [101], 5.58 at 18° from [1−1−1] and 17.8 at 18° from [11−1], with a harmonic mean of 3.77. Their density-of-states mass, that of one band with both spins which would hold as many carriers as all their valleys do, is 5.83 mₑ. At the edge's own wavevector, the next band of its spin lies 4.85 eV higher. Among the states within 0.1 eV of the edge, that vertical distance falls to about 3.84 eV. The other spin's edge lies about 3.55 eV higher.", "Holes, whose edge lies at a point near k = (0.22, −0.2, 0.39): 1.82 mₑ at 9° from [1−10], 9.76 at 11° from [111] and 26.5 at 13° from the normal to the ab plane, with a harmonic mean of 4.36. Their band comes within 0.02 eV of that edge at the zone-boundary point k = (0.5, 0, 0), where the gap counts as direct. Their density-of-states mass, that of one band with both spins which would hold as many carriers as all their valleys do, is 6.23 mₑ. At the edge's own wavevector, the next band of its spin lies 0.25 eV lower. Among the states within 0.1 eV of the edge, that vertical distance falls to about 0.06 eV. The other spin's edge lies about 0.16 eV lower.", "Each run chooses its own uniform k-mesh, which here has 252 points, so part of any difference from another run may be the mesh's.", "These masses can depend strongly on the U, and with the same U two codes differed by a quarter in one of our tests. Real carriers in such a crystal may hop as small polarons, which are left out.", "VASP can't search for the lowest filling of the d orbitals, so it was started from the one that our DFT code found, and kept that."], "run_times": {"this_calculation": ["Our DFT code, r²SCAN+U single point, 3 runs (10 atoms, spin-polarised): from 19 s (3×3×3 k-mesh, light settings) to 39 s (48 k-points) on 4 vCPUs (Intel Xeon), summing to 95 s.", "Our DFT code, r²SCAN+U single point (10 atoms, 180 k-points, spin-polarised): 38 s on 16 vCPUs (Intel Xeon).", "Our DFT code, r²SCAN+U search for the lowest filling of the orbitals, 2 runs (10 atoms, 18 k-points, spin-polarised, light settings): 28 to 30 s each on 4 vCPUs (Intel Xeon).", "BoltzTraP2, band interpolation and Boltzmann transport (10 atoms, 6 bands, 646 irreducible k-points): 15 s on 4 vCPUs (AMD EPYC)."]}}], "notes_on_the_results": {"notes": ["The conduction band comes within 0.02 eV of its bottom at the zone-boundary point k = (0.5, 0, 0) too.", "HSE06 puts the valence top near k = (0.24, −0.18, 0.37), so the holes' masses may differ from these.", "The gap of these bands, 0.28 eV, is well under HSE06's, 0.92, but HSE06 can overstate the gaps of such compounds, so either may be the nearer.", "The real crystal may be a metal, without these band edges.", "The remaining notes are on the crystal's structure and ground state.", "The crystal has moments on Ag, which has no U, and in our tests on such compounds so narrow a gap in r²SCAN+U was typically a seventh of HSE06's."], "on_the_method": {"known_error": "We have no test on magnets or on bands as narrow as its electrons' and holes', whose masses depend strongly on the functional and the U, and whose real carriers often hop as small polarons."}}, "run_times": {"this_property": ["Our DFT code, r²SCAN+U single point with band energies, 6 runs (10 atoms, 240 k-points, spin-polarised): from 33 s (bands at 320 k-points) to 81 s (bands at 298 k-points) on 16 vCPUs, summing to 6.1 min.", "BoltzTraP2, band interpolation and Boltzmann transport (10 atoms, 6 bands, 656 irreducible k-points): 12 s on 4 vCPUs (AMD EPYC).", "Together these used 99 vCPU-minutes."]}}